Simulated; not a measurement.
{"series": "Selective deposition: a molecule's loss from a layer of aniline on bare TiN(100), by each co-reactant", "what_changes": "the co-reactant", "about": "These values are gathered from the members' own records, and the series may have further members that aren't given here. A pair of members is compared in the methods that have both. The methods disagree on it if two put it in opposite orders, each by more than any stated margin, and it's otherwise too close to tell if one is within that margin. Signs are counted likewise. A percentage is null where the mean size is within the margin. Agreement between methods doesn't show that they're right.", "quantities": [{"quantity": "the energy of the fastest reaction's top, from the reactants, in eV", "methods_and_checks": ["Each member is the first loss from one small, full layer, of a molecule from its better-held half (or of the nearest pairs, for a disulfide). A molecule's going back as it came is left out of the losses by heat. Which sorts were searched depends on what lies near those molecules, such as a proton of the face's, so a difference between members may be their packings' doing. A lower path, or another reaction altogether, may exist. Plane-wave PAW DFT on slabs in the DFT code. Learned potentials proposed the structures, r²SCAN+rVV10 converged them, and any other method is a single point on those. Energies have no zero-point terms. The fastest of the searched reactions is taken for each member, by transition-state theory at 250 °C and 10 Pa, so its sort can change along the series. No rate can exceed the gas's collisions with a site. A star marks what is bound to the surface, and an amorphous face is one small patch, whose sites may not be typical. A product can fall back until its by-product leaves, or until a further step uses it up, which is assumed to take a second. An H atom that splits off an arriving molecule on a metal is assumed not to return. This method's transition states missed our check against measurements: r²SCAN+rVV10 put 18 of 19, mostly of small molecules on silicon and metals, lower against the gas than experiments do, and was off by 0.38 eV on average (76% of their mean size, or 3.7 decades in a rate at 250 °C), and rev-vdW-DF2 by 0.30 eV (59%). A second check judged r²SCAN+rVV10's mean errors by pass marks that we fixed beforehand. Its measurements are mostly of small molecules, and its desorptions mostly of weakly bound ones, near 200 K. The 55 free-energy barriers to desorption from metals were 22% off, mostly too high, which passes, but is no better than guessing one value for all (rev-vdW-DF2 was 30% off, mostly too low, and misses). Without Au and Ag r²SCAN+rVV10's error is 32%, which would miss. The 31 on bare oxides and graphite were 18% off, which passes (rev-vdW-DF2 was 29% off, and misses). The 20 prefactors of desorption were 1.5 decades off, mostly too high, which only just passes, but is no better than guessing one value for all. The 16 free-energy barriers to a first reaction on metals were 26% off, mostly too low, which misses (rev-vdW-DF2 was 26% off, mostly too low, and misses). The 14 free-energy barriers to a layer's decomposition on metals were 51% off, mostly too high, which misses, and is no better than guessing one value for all (rev-vdW-DF2 was 50% off, and misses). The worst was four times too high, in a perfect layer that left its fragments no free site, and 3 more layers gave no value. The 10 chances that a precursor reacts at a collision were 4.2 decades off, too high in 8, which misses, and is no better than guessing one value for all (rev-vdW-DF2 was 4.0 decades off, too high in 8, and misses). About half of those references are our estimates from the dose that saturates a face, whereas the calculation is for its best site. The 12 chances that H₂ or CH₄ reacts at a collision with a metal were 1.6 decades off, too high in 12, which passes (rev-vdW-DF2 was 1.0 decades off, too high in 10, and passes). The 43 full layers' densities were 27% off, which misses. On metals the outcome was right for 42 of 43 molecules that react on heating, and 18 of 27 that leave whole, which misses. Another 5 of its slowest cases hadn't ended. No rate was checked for a precursor of Mo, Ru or Hf, on a native oxide, or for any precursor on a layer. These are calculated steps on ideal slabs, and no forecast of whether or where a film grows, even where the methods agree. A rule that we built on such steps called 22 of 50 published cases of selective deposition rightly (44%), where always saying “no selectivity” gets 25."], "members": [{"member": "H₂ [hydrogen]", "note": "C₆H₆N* + H₂ → aniline + H*. In r²SCAN+rVV10 its products lie 1.42 eV above that top, which can matter more to its rate. Its cell is the wider one.", "r²SCAN+rVV10": 0.24, "rev-vdW-DF2": 0.3, "optB88-vdW": 0.35}]}, {"quantity": "the fastest reaction's barrier from the bound molecule, in eV", "methods_and_checks": ["Each member is the first loss from one small, full layer, of a molecule from its better-held half (or of the nearest pairs, for a disulfide). A molecule's going back as it came is left out of the losses by heat. Which sorts were searched depends on what lies near those molecules, such as a proton of the face's, so a difference between members may be their packings' doing. A lower path, or another reaction altogether, may exist. Plane-wave PAW DFT on slabs in the DFT code. Learned potentials proposed the structures, r²SCAN+rVV10 converged them, and any other method is a single point on those. Energies have no zero-point terms. The fastest of the searched reactions is taken for each member, by transition-state theory at 250 °C and 10 Pa, so its sort can change along the series. No rate can exceed the gas's collisions with a site. A star marks what is bound to the surface, and an amorphous face is one small patch, whose sites may not be typical. A product can fall back until its by-product leaves, or until a further step uses it up, which is assumed to take a second. An H atom that splits off an arriving molecule on a metal is assumed not to return. This method's transition states missed our check against measurements: r²SCAN+rVV10 put 18 of 19, mostly of small molecules on silicon and metals, lower against the gas than experiments do, and was off by 0.38 eV on average (76% of their mean size, or 3.7 decades in a rate at 250 °C), and rev-vdW-DF2 by 0.30 eV (59%). A second check judged r²SCAN+rVV10's mean errors by pass marks that we fixed beforehand. Its measurements are mostly of small molecules, and its desorptions mostly of weakly bound ones, near 200 K. The 55 free-energy barriers to desorption from metals were 22% off, mostly too high, which passes, but is no better than guessing one value for all (rev-vdW-DF2 was 30% off, mostly too low, and misses). Without Au and Ag r²SCAN+rVV10's error is 32%, which would miss. The 31 on bare oxides and graphite were 18% off, which passes (rev-vdW-DF2 was 29% off, and misses). The 20 prefactors of desorption were 1.5 decades off, mostly too high, which only just passes, but is no better than guessing one value for all. The 16 free-energy barriers to a first reaction on metals were 26% off, mostly too low, which misses (rev-vdW-DF2 was 26% off, mostly too low, and misses). The 14 free-energy barriers to a layer's decomposition on metals were 51% off, mostly too high, which misses, and is no better than guessing one value for all (rev-vdW-DF2 was 50% off, and misses). The worst was four times too high, in a perfect layer that left its fragments no free site, and 3 more layers gave no value. The 10 chances that a precursor reacts at a collision were 4.2 decades off, too high in 8, which misses, and is no better than guessing one value for all (rev-vdW-DF2 was 4.0 decades off, too high in 8, and misses). About half of those references are our estimates from the dose that saturates a face, whereas the calculation is for its best site. The 12 chances that H₂ or CH₄ reacts at a collision with a metal were 1.6 decades off, too high in 12, which passes (rev-vdW-DF2 was 1.0 decades off, too high in 10, and passes). The 43 full layers' densities were 27% off, which misses. On metals the outcome was right for 42 of 43 molecules that react on heating, and 18 of 27 that leave whole, which misses. Another 5 of its slowest cases hadn't ended. No rate was checked for a precursor of Mo, Ru or Hf, on a native oxide, or for any precursor on a layer. These are calculated steps on ideal slabs, and no forecast of whether or where a film grows, even where the methods agree. A rule that we built on such steps called 22 of 50 published cases of selective deposition rightly (44%), where always saying “no selectivity” gets 25."], "members": [{"member": "H₂ [hydrogen]", "note": "C₆H₆N* + H₂ → aniline + H*. In r²SCAN+rVV10 its products lie 1.42 eV above that top, which can matter more to its rate. Its cell is the wider one.", "r²SCAN+rVV10": 0.49, "rev-vdW-DF2": 0.48, "optB88-vdW": 0.55}]}, {"quantity": "the fastest reaction's effective free-energy barrier G at 250 °C and 10 Pa, in eV, such that its rate for a site is (kT/h) exp(−G/kT)", "methods_and_checks": ["Each member is the first loss from one small, full layer, of a molecule from its better-held half (or of the nearest pairs, for a disulfide). A molecule's going back as it came is left out of the losses by heat. Which sorts were searched depends on what lies near those molecules, such as a proton of the face's, so a difference between members may be their packings' doing. A lower path, or another reaction altogether, may exist. Plane-wave PAW DFT on slabs in the DFT code. Learned potentials proposed the structures, r²SCAN+rVV10 converged them, and any other method is a single point on those. Energies have no zero-point terms. The fastest of the searched reactions is taken for each member, by transition-state theory at 250 °C and 10 Pa, so its sort can change along the series. No rate can exceed the gas's collisions with a site. A star marks what is bound to the surface, and an amorphous face is one small patch, whose sites may not be typical. A product can fall back until its by-product leaves, or until a further step uses it up, which is assumed to take a second. An H atom that splits off an arriving molecule on a metal is assumed not to return. This method's transition states missed our check against measurements: r²SCAN+rVV10 put 18 of 19, mostly of small molecules on silicon and metals, lower against the gas than experiments do, and was off by 0.38 eV on average (76% of their mean size, or 3.7 decades in a rate at 250 °C), and rev-vdW-DF2 by 0.30 eV (59%). A second check judged r²SCAN+rVV10's mean errors by pass marks that we fixed beforehand. Its measurements are mostly of small molecules, and its desorptions mostly of weakly bound ones, near 200 K. The 55 free-energy barriers to desorption from metals were 22% off, mostly too high, which passes, but is no better than guessing one value for all (rev-vdW-DF2 was 30% off, mostly too low, and misses). Without Au and Ag r²SCAN+rVV10's error is 32%, which would miss. The 31 on bare oxides and graphite were 18% off, which passes (rev-vdW-DF2 was 29% off, and misses). The 20 prefactors of desorption were 1.5 decades off, mostly too high, which only just passes, but is no better than guessing one value for all. The 16 free-energy barriers to a first reaction on metals were 26% off, mostly too low, which misses (rev-vdW-DF2 was 26% off, mostly too low, and misses). The 14 free-energy barriers to a layer's decomposition on metals were 51% off, mostly too high, which misses, and is no better than guessing one value for all (rev-vdW-DF2 was 50% off, and misses). The worst was four times too high, in a perfect layer that left its fragments no free site, and 3 more layers gave no value. The 10 chances that a precursor reacts at a collision were 4.2 decades off, too high in 8, which misses, and is no better than guessing one value for all (rev-vdW-DF2 was 4.0 decades off, too high in 8, and misses). About half of those references are our estimates from the dose that saturates a face, whereas the calculation is for its best site. The 12 chances that H₂ or CH₄ reacts at a collision with a metal were 1.6 decades off, too high in 12, which passes (rev-vdW-DF2 was 1.0 decades off, too high in 10, and passes). The 43 full layers' densities were 27% off, which misses. On metals the outcome was right for 42 of 43 molecules that react on heating, and 18 of 27 that leave whole, which misses. Another 5 of its slowest cases hadn't ended. No rate was checked for a precursor of Mo, Ru or Hf, on a native oxide, or for any precursor on a layer. These are calculated steps on ideal slabs, and no forecast of whether or where a film grows, even where the methods agree. A rule that we built on such steps called 22 of 50 published cases of selective deposition rightly (44%), where always saying “no selectivity” gets 25."], "members": [{"member": "H₂ [hydrogen]", "note": "C₆H₆N* + H₂ → aniline + H*. In r²SCAN+rVV10 its products lie 1.42 eV above that top, which can matter more to its rate. In r²SCAN+rVV10 that rate is 10^-8.4 s⁻¹. Its cell is the wider one.", "r²SCAN+rVV10": 2.23, "rev-vdW-DF2": 2.17, "optB88-vdW": 2.43}]}]}